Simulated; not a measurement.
{"title": "The residual resistivity of NiSi (MnP type) with Cu on sites of Ni, 12.0 for each 100 of all its sites, which is 24% of its Ni sites", "composition, at.%": {"Ni": 38.0, "Si": 50.0, "Cu": 12.0}, "the perfect crystal": "NiSi (MnP type), Pnma (62)", "series": ["The residual resistivity of NiSi (MnP type) with Cu on sites of Ni", "The residual resistivity of NiSi (MnP type) with defects, about 12 for each 100 of all the crystal's sites", "The residual resistivity of silicides with Cu on sites of the other element, about 12 for each 100 of all the crystal's sites"], "method": "The Kubo–Greenwood formula, summed by our own script on the levels and velocities of plane-wave PAW DFT in VASP 6.6.1, in r²SCAN, PBEsol and LDA, all on structures that PBEsol relaxed at 400 eV on 2×2×2 k-points. Each method has one self-consistent run on each cell, on 8 other inequivalent k-points, at 400 eV, with a Gaussian smearing of 0.1 eV and the PBE PAW datasets Si, Ni and Cu. These cells have no spin, since PBEsol, begun with parallel moments, had kept none over 0.15 μB by the end of its relaxation, though its iterations can lose weak ones. A periodic cell conducts perfectly by itself, so each one's conductivity, as a mean over directions, was summed with an added scattering rate η of 0.1 to 0.5 eV (a Lorentzian's half width), and fitted to 1/(ρ + aη) + cη. The result is the cells' mean ρ, and the extrapolation is our own. The atoms are at rest, so it leaves out phonons, as well as grain boundaries, surfaces, spin–orbit coupling and localisation beyond the cell.", "structures found by": "Three supercells of different shapes each had 96 Ni and 96 Si sites. In each, 23 random Ni atoms were replaced by Cu. Each cell was shaken and relaxed on the learned potential PET-MAD, and PBEsol then relaxed its atoms and its cell. The disorder is frozen in, and wasn't annealed. We didn't calculate whether the crystal would hold so much, or would hold it in this form, so a real film may instead have other defects, clusters or a second phase.", "our tests": "We compared about 680 of our results with about 3 defects for each 100 sites, in PBEsol, with the dilute limit by another method and program, which they needn't match exactly. In hosts with ample carriers, about 530 defects with no spin gave a median of 0.99 times that limit, with four fifths between 0.78 and 1.22 times, and all between 0.3 and 2.5. Another 70 weak scatterers, whose limit is under 5 µΩ·cm, gave 0.8 to 2.3 times, and 34 that were run with spin 0.2 to 1.9. In semimetals and other hosts with few carriers, 46 gave 0.1 to 3.3 times. That leaves out the cases that we call unresolved and ten whose guests lay in another place, and no larger amount was compared. The functionals share these errors, so their spread is no bound on them.", "lab check": "This method narrowly passed its lab check on crystals. r²SCAN (or PBEsol, for three with moments) was off by a factor of 1.32 on average, where our limit for passing is 1.35, against the measured residual resistivities of 21 crystals with 2 to 26% of vacancies or solutes. It gave 0.6 to 1.3 times the measured value, but 3.5 times for one nitride whose perfect crystal is unstable. It put in the right order all ten pairs that differ only in amount, and whose measured values differ by over 20%. None had interstitials or exchanged atoms, and none was of NiAl, TiN, Ru, Mo, Rh or Ir.", "doubts": ["Some of these results are doubtful; see the notes after them."], "results": {"r²SCAN": {"the residual resistivity, in µΩ·cm": 16.7, "the same from each cell alone, µΩ·cm": [17.8, 17.6, 14.9], "the same from η of 0.2 to 0.6 eV, µΩ·cm": 19.6, "the same for the perfect crystal, which should give zero, µΩ·cm": 0.9, "states at the Fermi level, per eV and atom": 0.31, "the perfect crystal's states there": 0.26}, "PBEsol": {"the residual resistivity, in µΩ·cm": 15.5, "the same from each cell alone, µΩ·cm": [17.0, 16.2, 13.4], "the same from η of 0.2 to 0.6 eV, µΩ·cm": 18.1, "the same for the perfect crystal, which should give zero, µΩ·cm": 1.0, "states at the Fermi level, per eV and atom": 0.34, "the perfect crystal's states there": 0.27}, "LDA": {"the residual resistivity, in µΩ·cm": 15.2, "the same from each cell alone, µΩ·cm": [16.9, 15.7, 13.1], "the same from η of 0.2 to 0.6 eV, µΩ·cm": 17.8, "the same for the perfect crystal, which should give zero, µΩ·cm": 0.9, "states at the Fermi level, per eV and atom": 0.35, "the perfect crystal's states there": 0.27}}, "the methods' range, as % of their mean": 9, "the resistivity over the number of defects for each 100 of all the sites, µΩ·cm": {"r²SCAN": 1.4, "PBEsol": 1.3, "LDA": 1.3}, "each element's rough share of the states at the Fermi level within the atoms' spheres, in r²SCAN, %": {"Ni": 66, "Si": 23, "Cu": 12}, "the relaxed cells, in PBEsol": {"density, g/cm³": 6.03, "the perfect crystal's density, g/cm³": 6.09, "swelling over the perfect crystal with as many sites, % by volume (unsure by 0.5 points or more)": 2.3, "the largest principal strain of any cell against the perfect crystal, at equal volumes, % (unsure by up to 2 points)": 3.4, "rms move of the atoms from their sites, Å": 0.06, "shortest and typical distance from an atom of the first element to the nearest of the second, Å": {"Cu–Cu": [2.59, 2.66], "Cu–Ni": [2.59, 2.63], "Cu–Si": [2.29, 2.33], "Ni–Ni": [2.6, 2.65], "Ni–Si": [2.22, 2.27], "Si–Si": [2.57, 2.63]}}, "the first cell": {"vectors, Å": [[-0.001, 6.82, -11.071], [-10.241, -6.827, -5.541], [-10.24, 6.828, 5.539]], "atoms, Å": [["Si", -14.46, 0.85, -5.06], ["Si", -13.73, 2.59, -2.31], ["Si", -11.09, 2.57, -0.49], ["Si", -11.87, 0.84, -3.3], ["Si", -14.48, 0.82, 0.49], ["Si", -13.7, 9.42, -7.83], ["Si", -11.09, 9.34, -5.99], ["Si", -11.86, 7.65, -8.78], ["Si", -14.47, 4.32, -10.69], ["Si", -13.65, 5.95, -7.81], ["Si", -11.13, 6.01, -6.02], ["Si", -11.85, 4.27, -8.78], ["Si", -14.48, 4.27, -4.98], ["Si", -13.71, 5.97, -2.29], ["Si", -11.18, 6.0, -0.46], ["Si", -11.94, 4.26, -3.31], ["Si", -14.51, 4.31, 0.44], ["Si", -3.51, -0.84, -2.31], ["Si", -11.1, 12.85, -5.98], ["Si", -11.83, 4.31, 2.27], ["Si", -14.41, 7.68, -5.04], ["Si", -3.42, 2.56, -7.81], ["Si", -11.14, 9.38, -0.6], ["Si", -11.9, 7.68, -3.26], ["Si", -9.36, -2.54, -5.03], ["Si", -8.61, -0.86, -2.27], ["Si", -6.05, 5.96, -11.59], ["Si", -6.76, -2.56, -3.25], ["Si", -9.3, 0.87, -10.62], ["Si", -8.56, 2.59, -7.83], ["Si", -6.01, 2.55, -6.11], ["Si", -6.82, 0.81, -8.77], ["Si", -9.34, 0.81, -5.01], ["Si", -8.57, 2.51, -2.26], ["Si", -6.0, 2.56, -0.51], ["Si", -6.8, 0.77, -3.2], ["Si", -9.37, 0.8, 0.48], ["Si", -8.63, 9.38, -7.77], ["Si", -6.0, 9.37, -6.13], ["Si", -6.79, 7.7, -8.74], ["Si", -9.31, 4.25, -10.57], ["Si", -8.6, 5.97, -7.81], ["Si", -6.06, 5.96, -6.02], ["Si", -6.85, 4.28, -8.76], ["Si", -9.37, 4.3, -5.05], ["Si", -8.57, 6.02, -2.29], ["Si", -6.01, 5.97, -0.53], ["Si", -6.8, 4.33, -3.2], ["Si", -9.4, 4.28, 0.49], ["Si", -8.61, 5.99, 3.32], ["Si", -16.31, 5.96, -11.62], ["Si", -6.75, 4.26, 2.33], ["Si", -9.35, 7.64, -5.05], ["Si", -8.61, 9.38, -2.25], ["Si", -16.25, 2.56, -6.01], ["Si", -6.77, 7.62, -3.22], ["Si", -9.34, 7.72, 0.44], ["Si", -18.81, 2.54, -2.31], ["Si", -16.22, 2.52, -0.48], ["Si", -16.99, 0.88, -3.23], ["Si", -9.35, 11.13, -5.04], ["Si", -18.82, 5.98, -7.81], ["Si", -16.28, 5.94, -5.98], ["Si", -17.07, 4.27, -8.72], ["Si", -4.23, 0.79, -5.1], ["Si", -3.45, 2.54, -2.2], ["Si", -11.12, -4.27, -6.08], ["Si", -1.67, 0.76, -3.22], ["Si", -4.23, 0.82, 0.44], ["Si", -13.72, 2.55, -13.34], ["Si", -11.1, 2.56, -11.58], ["Si", -11.91, 0.77, -14.26], ["Si", -4.21, 4.26, -10.61], ["Si", -3.43, 5.96, -7.77], ["Si", -11.18, -0.86, -11.62], ["Si", -1.64, 4.27, -8.81], ["Si", -4.23, 4.33, -5.1], ["Si", -13.72, -0.84, -7.8], ["Si", -11.18, -0.89, -5.99], ["Si", -11.97, -2.53, -8.7], ["Si", -14.51, -2.53, -5.05], ["Si", -13.73, -0.87, -2.34], ["Si", -11.11, 5.91, -11.53], ["Si", -11.89, -2.49, -3.22], ["Si", -14.47, 0.77, -10.63], ["Si", -13.71, 2.54, -7.77], ["Si", -11.11, 2.53, -5.94], ["Si", -11.95, 0.87, -8.79], ["Si", -9.29, -5.98, -5.07], ["Si", -8.54, 2.56, -13.31], ["Si", -6.06, 2.59, -11.56], ["Si", -17.09, 7.72, -8.82], ["Si", -9.32, -2.58, -10.68], ["Si", -8.54, -0.89, -7.83], ["Si", -6.03, -0.81, -6.03], ["Si", -16.98, 4.26, -3.32], ["Ni", -15.28, 0.84, -1.73], ["Ni", -12.86, 2.53, -4.5], ["Ni", -10.26, 2.57, -3.78], ["Ni", -10.29, 2.55, 1.73], ["Ni", -12.75, 7.71, -6.6], ["Ni", -15.3, 4.27, -7.24], ["Ni", -12.84, 5.96, -10.03], ["Ni", -10.28, 5.94, -9.32], ["Ni", -15.34, 4.28, -1.74], ["Ni", -12.85, 5.99, -4.51], ["Ni", -10.31, 5.97, -3.8], ["Ni", -12.75, 4.26, -1.06], ["Ni", -5.06, 4.25, -12.81], ["Ni", -12.87, 5.94, 1.03], ["Ni", -10.25, 6.01, 1.73], ["Ni", -5.07, 0.86, -7.3], ["Ni", -12.84, 9.39, -4.5], ["Ni", -10.27, 9.38, -3.81], ["Ni", -12.75, 7.67, -1.04], ["Ni", -10.17, 4.24, -12.81], ["Ni", -7.73, -0.87, -4.5], ["Ni", -5.19, -0.85, -3.81], ["Ni", -7.63, 4.28, -12.09], ["Ni", -7.72, 2.55, -10.02], ["Ni", -7.66, 0.84, -6.58], ["Ni", -10.21, 0.84, -1.72], ["Ni", -7.64, 0.84, -1.01], ["Ni", -10.18, 7.67, -7.28], ["Ni", -5.15, 2.53, 1.71], ["Ni", -7.63, 7.67, -6.56], ["Ni", -10.2, 4.23, -7.24], ["Ni", -7.72, 5.99, -10.02], ["Ni", -7.64, 4.27, -6.55], ["Ni", -7.75, 5.97, -4.5], ["Ni", -5.16, 5.96, -3.79], ["Ni", -7.66, 4.26, -1.04], ["Ni", -10.19, 11.1, -7.24], ["Ni", -15.44, -0.83, -3.82], ["Ni", -7.64, 11.08, -6.56], ["Ni", -10.2, 7.64, -1.76], ["Ni", -7.61, 7.7, -1.03], ["Ni", -10.18, 7.7, 3.79], ["Ni", -17.97, 2.54, -4.51], ["Ni", -15.41, 2.54, -3.8], ["Ni", -17.85, 0.88, -1.03], ["Ni", -10.18, 11.11, -1.77], ["Ni", -17.95, 5.96, -10.03], ["Ni", -17.85, 4.25, -6.56], ["Ni", -5.07, 0.86, -1.75], ["Ni", -2.5, 0.82, -1.03], ["Ni", -5.06, 7.63, -7.28], ["Ni", -12.75, 0.87, -12.09], ["Ni", -5.07, 4.27, -7.28], ["Ni", -2.61, 5.97, -10.03], ["Ni", -10.27, -0.83, -14.87], ["Ni", -2.5, 4.25, -6.57], ["Ni", -5.06, 4.26, -1.74], ["Ni", -12.83, -0.86, -10.03], ["Ni", -12.77, -2.56, -6.54], ["Ni", -15.29, 4.26, -12.85], ["Ni", -12.87, -0.86, -4.51], ["Ni", -10.29, -0.86, -3.79], ["Ni", -12.73, 4.27, -12.12], ["Ni", -15.31, 0.86, -7.27], ["Ni", -10.29, 2.54, -9.35], ["Ni", -12.73, 0.85, -6.56], ["Ni", -10.17, 0.85, -12.8], ["Ni", -7.73, -4.23, -4.5], ["Ni", -15.39, 2.56, 1.71], ["Ni", -7.6, 0.84, -12.11], ["Ni", -10.18, -2.54, -7.26], ["Ni", -7.76, -0.86, -10.05], ["Ni", -15.41, 6.01, -3.8], ["Cu", -12.73, 0.83, -1.02], ["Cu", -15.31, 7.68, -7.31], ["Cu", -12.86, 2.59, 0.99], ["Cu", -12.73, 4.24, -6.49], ["Cu", -12.68, 11.12, -6.52], ["Cu", -10.17, 0.84, -7.3], ["Cu", -5.2, 2.57, -9.29], ["Cu", -7.71, 2.56, -4.52], ["Cu", -5.17, 2.56, -3.8], ["Cu", -7.76, 2.58, 1.0], ["Cu", -5.19, 5.95, -9.29], ["Cu", -10.18, 4.3, -1.8], ["Cu", -7.74, 5.96, 1.01], ["Cu", -7.71, 9.37, -4.54], ["Cu", -15.42, 2.58, -9.35], ["Cu", -15.44, 5.94, -9.29], ["Cu", -2.62, 2.54, -4.52], ["Cu", -10.35, -4.23, -9.32], ["Cu", -12.84, -4.28, -4.52], ["Cu", -10.31, -4.29, -3.76], ["Cu", -10.3, -0.88, -9.33], ["Cu", -12.89, 2.58, -10.09], ["Cu", -7.59, -2.59, -6.53]]}, "notes_on_the_results": {"doubts": ["A cell changed its shape by 3%, which a film's surroundings might not allow."]}, "run_times": ["relaxations with the learned potential PET-MAD, and not DFT, 4 runs (192 atoms): 26 to 1,144 s each on 4 vCPUs (AMD EPYC, Intel Xeon).", "PBEsol test for moments, in VASP, 4 runs (192 atoms): 892 to 2,255 s each on 32 vCPUs (AMD EPYC, Intel Xeon).", "PBEsol relaxation, in VASP, 5 runs (192 atoms): 396 to 3,757 s each on 32 vCPUs (AMD EPYC, Intel Xeon).", "r²SCAN single point with optical matrix elements, in VASP, 6 runs (192 atoms): 1,381 to 3,298 s each on 32 vCPUs (AMD EPYC, Intel Xeon).", "PBEsol single point with optical matrix elements, in VASP, 6 runs (192 atoms): 1,241 to 3,152 s each on 32 vCPUs (AMD EPYC, Intel Xeon).", "LDA single point with optical matrix elements, in VASP, 6 runs (192 atoms): 884 to 2,305 s each on 32 vCPUs (AMD EPYC, Intel Xeon)."]}